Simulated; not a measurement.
{"formula": "Ag2PbO2", "space_group": "C2/c", "property": "Seebeck coefficient against doping and temperature", "of": {"carriers": "electrons"}, "method": {"name": "Boltzmann equation at a constant relaxation time, on r²SCAN's bands with spin–orbit coupling", "program": "The DFT code and BoltzTraP2 26.3.1", "known_error": "In our only tests with gaps over 1 eV in r²SCAN, on three oxides and TiCoSb, whose gaps reach 2.2 eV, it fell short of all 14 measured coefficients, typically by a third."}, "notes": ["BoltzTraP2 interpolated the bands from 477 k-points that symmetry leaves distinct, and misses further points near the edges by about 1 meV.", "Each mass is that of one parabolic band with as many electrons and the same conductivity or Seebeck coefficient.", "The values without an axis are for grains of all orientations side by side. In so low a symmetry the axes are the conductivity's principal ones, which are found anew at each doping and temperature.", "While one sign of carrier conducts, the coefficient depends on how the relaxation time changes with energy, and not on its length. The second set of values has scattering in proportion to the density of states, which in doped crystals missed measurements by more, nearly always falling short, and sometimes had the wrong sign.", "Doping only moves the Fermi level in the static crystal's bands, which is crude at 10²¹ per cm³. Phonon drag and polarons are left out, and whether the crystal can be so doped or so heated isn't calculated.", "The remaining notes are on the crystal's structure and ground state.", "r²SCAN puts Cu's and Ag's filled d levels too high, so such a compound's gap is typically 0.8 to 1.5 eV too narrow, and can close."], "caution": "Some of these results are doubtful; see the notes after them.", "values": {"net_doping_per_cm3": [1e+18, 1e+19, 1e+20, 1e+21], "seebeck_coefficient_microvolt_per_K": {"300 K": [-424, -232, -80, -32], "600 K": [-517, -321, -144, -65], "900 K": [-580, -383, -200, -99]}, "seebeck_coefficient_with_scattering_by_density_of_states_microvolt_per_K": {"300 K": [-372, -185, -47, 19], "600 K": [-460, -265, -90, 24], "900 K": [-510, -313, -127, 10]}, "seebeck_coefficient_by_axis_microvolt_per_K": {"best conducting": {"300 K": [-425, -233, -80, -40], "600 K": [-515, -319, -140, -79], "900 K": [-572, -375, -189, -116]}, "second": {"300 K": [-426, -234, -83, -18], "600 K": [-523, -328, -154, -48], "900 K": [-595, -399, -218, -82]}, "third": {"300 K": [-422, -229, -75, -33], "600 K": [-511, -315, -136, -60], "900 K": [-572, -375, -191, -87]}}, "conductivity_over_relaxation_time_1e18_per_ohm_m_s": {"300 K": [0.047, 0.47, 4.4, 26], "600 K": [0.044, 0.44, 4.1, 25], "900 K": [0.039, 0.39, 3.7, 24]}, "conductivity_over_relaxation_time_by_axis_1e18_per_ohm_m_s": {"best conducting": {"300 K": [0.055, 0.55, 5.2, 38], "600 K": [0.051, 0.51, 4.8, 36], "900 K": [0.045, 0.45, 4.2, 34]}, "second": {"300 K": [0.046, 0.46, 4.4, 24], "600 K": [0.044, 0.44, 4.3, 23], "900 K": [0.042, 0.42, 4.0, 23]}, "third": {"300 K": [0.04, 0.39, 3.5, 18], "600 K": [0.036, 0.36, 3.2, 17], "900 K": [0.031, 0.31, 2.8, 16]}}, "undoped_seebeck_coefficient_microvolt_per_K": {"900 K": -342}, "undoped_seebeck_coefficient_with_scattering_by_density_of_states_microvolt_per_K": {"900 K": -802}, "undoped_seebeck_coefficient_by_axis_microvolt_per_K": {"best conducting": {"900 K": 146}, "second": {"900 K": -575}, "third": {"900 K": -755}}, "undoped_conductivity_over_relaxation_time_1e18_per_ohm_m_s": {"900 K": 0.00078}, "undoped_conductivity_over_relaxation_time_by_axis_1e18_per_ohm_m_s": {"best conducting": {"900 K": 0.00093}, "second": {"900 K": 0.00072}, "third": {"900 K": 0.0007}}, "undoped_carriers_of_each_sign_per_cm3": {"900 K": 1.4e+16}, "fermi_level_above_the_conduction_band_bottom_eV": {"300 K": [-0.06, 0.0, 0.12, 0.43], "600 K": [-0.18, -0.06, 0.1, 0.41], "900 K": [-0.33, -0.15, 0.06, 0.38]}, "conductivity_mass_in_electron_masses": {"300 K": [0.6, 0.6, 0.65, 1.1], "600 K": [0.64, 0.65, 0.69, 1.1], "900 K": [0.72, 0.72, 0.77, 1.2]}, "seebeck_mass_in_electron_masses": {"300 K": [0.58, 0.59, 0.6, 1.1], "600 K": [0.6, 0.6, 0.62, 1.1], "900 K": [0.65, 0.66, 0.69, 1.2]}, "highest_power_factor_over_relaxation_time_1e10_W_per_m_K2_s": {"300 K": 3.1, "600 K": 11, "900 K": 23}, "doping_at_that_power_factor_per_cm3": {"300 K": 4e+19, "600 K": 1e+21, "900 K": 1e+21}, "seebeck_coefficient_at_that_power_factor_microvolt_per_K": {"300 K": -136, "600 K": -65, "900 K": -99}, "with_a_coefficient_of_at_least_100_microvolt_per_K": {"highest_power_factor_over_relaxation_time_1e10_W_per_m_K2_s": {"600 K": 8.5, "900 K": 23}, "doping_at_that_power_factor_per_cm3": {"600 K": 1e+20, "900 K": 9e+20}, "seebeck_coefficient_at_that_power_factor_microvolt_per_K": {"600 K": -134, "900 K": -101}}, "gap_of_these_bands_eV": 1.51}, "structure": {"cell": {"a": 9.174, "b": 8.901, "c": 6.084, "beta": 134.66}, "sites": [["Ag", "4a", 0, 0, 0], ["Ag", "4c", 0.25, 0.25, 0], ["Pb", "4e", 0, 0.3811, 0.25], ["O", "8f", 0.1915, 0.4451, 0.1209]], "relaxed_in": "r²SCAN", "starting_structure": "a measured one from the Crystallography Open Database"}, "ground_state": {"method": "r²SCAN", "program": "dft", "energy_above_hull_meV_per_atom": 0, "magnetic_order": "none"}, "notes_on_the_results": {"notes": ["The bands have a gap of 1.51 eV, against a gap of 1.58 eV without spin–orbit coupling.", "Within 0.3 eV of their bottom, the conduction bands have minima at the zone-boundary point k = (0, 1, 0) (one valley). Here k is in the reciprocal axes of the conventional cell. Valleys with a barrier of under 15 meV between them count as one.", "The undoped values hang on the gap, and the coefficient above all on the assumption that electrons and holes have the same relaxation time. At 900 K they hold only for a perfect crystal, since a real one's defects can outnumber so few carriers. At 900 K the coefficient can be tens of μV/K off, since the sums count no state over 18 kT from the Fermi level. At 300 and 600 K the gap is too wide for the sums to give them.", "The highest power factor is sought among the dopings of 10¹⁷ to 10²¹ per cm³ that give the coefficient the carriers' own sign, and leave the Fermi level within 0.5 eV of the gap. At 600 and 900 K it is still rising at one of those limits. At 600 and 900 K its coefficient is under 100 μV/K in size, so the carriers' own conduction of heat would leave a poor thermoelectric.", "The remaining notes are on the crystal's structure and ground state.", "Its cell's a ends 6% longer than in the measured structure from which it began, which is beyond the usual error."]}, "run_times": {"this_property": ["r²SCAN+SOC single point with band energies, 3 runs (10 atoms, 60 k-points): from 15 s (bands at 68 k-points) to 30 s (bands at 237 k-points) on 16 vCPUs (AMD EPYC), summing to 75 s.", "BoltzTraP2, band interpolation and Boltzmann transport (10 atoms, 8 bands, 477 irreducible k-points): 11 s on 4 vCPUs (AMD EPYC).", "BoltzTraP2, band interpolation and search for valleys (10 atoms, 8 bands, 477 irreducible k-points): 7 s on 4 vCPUs (AMD EPYC).", "Together these used 21 vCPU-minutes."]}}